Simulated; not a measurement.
{"series": "recombinative desorption, as the site changes (reaction: H* + H* → H₂(g); crystal: Si; face: (001)-2×1; cover of the other sites: H; a guest atom: with one Sn atom just under the site)", "what_changes": "the site", "about": "These values are gathered from the members' own records, and the series may have further members that aren't given here. A pair of members is compared in the methods that have both. The methods disagree on it if two put it in opposite orders, each by more than any stated margin, and it's otherwise too close to tell if one is within that margin. Signs are counted likewise. A percentage is null where the mean size is within the margin. Agreement between methods doesn't show that they're right.", "quantities": [{"quantity": "the barrier from the lowest earlier minimum on the surface to the saddle, in eV", "methods_and_checks": ["Plane-wave PAW DFT on slabs in the DFT code, with no zero-point terms. A learned potential proposed the structures, r²SCAN+rVV10 converged them, and any other method is a single point on those. This sort of step missed our check against measurements. Against 6 measured barriers to the desorption of H₂ from Si, Ge and diamond, and of HCl and HBr from Ge, with zero-point terms added and the lowest of our mechanisms for each, r²SCAN+rVV10 was off by 0.33 eV on average (15% of their mean size), and too high in 4. On the same structures the error was 0.34 eV (15%) in HSE06-D3(BJ), 0.43 eV (19%) in rev-vdW-DF2, 0.49 eV (21%) in RPBE. Of 8 differences over 0.3 eV between those cases, r²SCAN+rVV10 had the right sign in 8, and was off by 0.63 eV (39%) on average. Most of the references rest on desorption peaks with an assumed prefactor, and are uncertain by about 15%. The largest misses, on diamond, are each for one mechanism. RPBE has no dispersion term, so can put a state that dispersion binds, as it does a large adsorbed molecule, far too high. The methods' agreement is therefore also counted without it."], "members": [{"member": "at neighbouring atoms of two dimers in one row (Si–H and Si–H)", "r²SCAN+rVV10": 2.31, "HSE06-D3(BJ)": 2.28, "rev-vdW-DF2": 2.1, "RPBE": 2.13, "ωB97M-V": 2.74}, {"member": "at the two atoms of one dimer (Si–H and Si–H)", "r²SCAN+rVV10": 2.61, "HSE06-D3(BJ)": 2.57, "rev-vdW-DF2": 2.44, "RPBE": 2.44}], "agreement": {"margin": 0.03, "all methods but RPBE": {"on_each_member's_sign": {"agree": 2, "disagree": 0}, "on_each_pair's_order": {"agree": 1, "disagree": 0}}, "all methods": {"on_each_member's_sign": {"agree": 2, "disagree": 0}, "on_each_pair's_order": {"agree": 1, "disagree": 0}}, "HSE06-D3(BJ) against r²SCAN+rVV10": {"on_each_member's_sign": {"agree": 2, "disagree": 0}, "on_each_pair's_order": {"agree": 1, "disagree": 0}, "mean_difference": -0.035, "mean_absolute_difference_as_percent_of_the_mean_size": 1.4, "mean_absolute_difference_in_changes_between_members_as_percent_of_their_mean_size": 3.3}, "rev-vdW-DF2 against r²SCAN+rVV10": {"on_each_member's_sign": {"agree": 2, "disagree": 0}, "on_each_pair's_order": {"agree": 1, "disagree": 0}, "mean_difference": -0.19, "mean_absolute_difference_as_percent_of_the_mean_size": 7.7, "mean_absolute_difference_in_changes_between_members_as_percent_of_their_mean_size": 13.3}, "RPBE against r²SCAN+rVV10": {"on_each_member's_sign": {"agree": 2, "disagree": 0}, "on_each_pair's_order": {"agree": 1, "disagree": 0}, "mean_difference": -0.175, "mean_absolute_difference_as_percent_of_the_mean_size": 7.1, "mean_absolute_difference_in_changes_between_members_as_percent_of_their_mean_size": 3.3}}}, {"quantity": "the largest rise on the whole way from the reactants to the products, any desorption included, in eV", "methods_and_checks": ["Plane-wave PAW DFT on slabs in the DFT code, with no zero-point terms. A learned potential proposed the structures, r²SCAN+rVV10 converged them, and any other method is a single point on those. This sort of step missed our check against measurements. Against 6 measured barriers to the desorption of H₂ from Si, Ge and diamond, and of HCl and HBr from Ge, with zero-point terms added and the lowest of our mechanisms for each, r²SCAN+rVV10 was off by 0.33 eV on average (15% of their mean size), and too high in 4. On the same structures the error was 0.34 eV (15%) in HSE06-D3(BJ), 0.43 eV (19%) in rev-vdW-DF2, 0.49 eV (21%) in RPBE. Of 8 differences over 0.3 eV between those cases, r²SCAN+rVV10 had the right sign in 8, and was off by 0.63 eV (39%) on average. Most of the references rest on desorption peaks with an assumed prefactor, and are uncertain by about 15%. The largest misses, on diamond, are each for one mechanism. RPBE has no dispersion term, so can put a state that dispersion binds, as it does a large adsorbed molecule, far too high. The methods' agreement is therefore also counted without it."], "members": [{"member": "at neighbouring atoms of two dimers in one row (Si–H and Si–H)", "r²SCAN+rVV10": 2.32, "HSE06-D3(BJ)": 2.34, "rev-vdW-DF2": 2.25, "RPBE": 2.13, "ωB97M-V": 2.74}, {"member": "at the two atoms of one dimer (Si–H and Si–H)", "r²SCAN+rVV10": 2.61, "HSE06-D3(BJ)": 2.57, "rev-vdW-DF2": 2.44, "RPBE": 2.44}], "agreement": {"margin": 0.03, "all methods but RPBE": {"on_each_member's_sign": {"agree": 2, "disagree": 0}, "on_each_pair's_order": {"agree": 1, "disagree": 0}}, "all methods": {"on_each_member's_sign": {"agree": 2, "disagree": 0}, "on_each_pair's_order": {"agree": 1, "disagree": 0}}, "HSE06-D3(BJ) against r²SCAN+rVV10": {"on_each_member's_sign": {"agree": 2, "disagree": 0}, "on_each_pair's_order": {"agree": 1, "disagree": 0}, "mean_difference": -0.01, "mean_absolute_difference_as_percent_of_the_mean_size": 1.2, "mean_absolute_difference_in_changes_between_members_as_percent_of_their_mean_size": 20.7}, "rev-vdW-DF2 against r²SCAN+rVV10": {"on_each_member's_sign": {"agree": 2, "disagree": 0}, "on_each_pair's_order": {"agree": 1, "disagree": 0}, "mean_difference": -0.12, "mean_absolute_difference_as_percent_of_the_mean_size": 4.9, "mean_absolute_difference_in_changes_between_members_as_percent_of_their_mean_size": 34.5}, "RPBE against r²SCAN+rVV10": {"on_each_member's_sign": {"agree": 2, "disagree": 0}, "on_each_pair's_order": {"agree": 1, "disagree": 0}, "mean_difference": -0.18, "mean_absolute_difference_as_percent_of_the_mean_size": 7.3, "mean_absolute_difference_in_changes_between_members_as_percent_of_their_mean_size": 6.9}}}, {"quantity": "the reaction energy, in eV", "methods_and_checks": ["Plane-wave PAW DFT on slabs in the DFT code, with no zero-point terms. A learned potential proposed the structures, r²SCAN+rVV10 converged them, and any other method is a single point on those. This sort of step missed our check against measurements. Against 6 measured barriers to the desorption of H₂ from Si, Ge and diamond, and of HCl and HBr from Ge, with zero-point terms added and the lowest of our mechanisms for each, r²SCAN+rVV10 was off by 0.33 eV on average (15% of their mean size), and too high in 4. On the same structures the error was 0.34 eV (15%) in HSE06-D3(BJ), 0.43 eV (19%) in rev-vdW-DF2, 0.49 eV (21%) in RPBE. Of 8 differences over 0.3 eV between those cases, r²SCAN+rVV10 had the right sign in 8, and was off by 0.63 eV (39%) on average. Most of the references rest on desorption peaks with an assumed prefactor, and are uncertain by about 15%. The largest misses, on diamond, are each for one mechanism. RPBE has no dispersion term, so can put a state that dispersion binds, as it does a large adsorbed molecule, far too high. The methods' agreement is therefore also counted without it."], "members": [{"member": "at neighbouring atoms of two dimers in one row (Si–H and Si–H)", "r²SCAN+rVV10": 2.32, "HSE06-D3(BJ)": 2.34, "rev-vdW-DF2": 2.25, "RPBE": 2.1, "ωB97M-V": 2.73}, {"member": "at the two atoms of one dimer (Si–H and Si–H)", "r²SCAN+rVV10": 2.15, "HSE06-D3(BJ)": 2.13, "rev-vdW-DF2": 1.88, "RPBE": 1.74}], "agreement": {"margin": 0.03, "all methods but RPBE": {"on_each_member's_sign": {"agree": 2, "disagree": 0}, "on_each_pair's_order": {"agree": 1, "disagree": 0}}, "all methods": {"on_each_member's_sign": {"agree": 2, "disagree": 0}, "on_each_pair's_order": {"agree": 1, "disagree": 0}}, "HSE06-D3(BJ) against r²SCAN+rVV10": {"on_each_member's_sign": {"agree": 2, "disagree": 0}, "on_each_pair's_order": {"agree": 1, "disagree": 0}, "mean_difference": 0.0, "mean_absolute_difference_as_percent_of_the_mean_size": 0.9, "mean_absolute_difference_in_changes_between_members_as_percent_of_their_mean_size": 23.5}, "rev-vdW-DF2 against r²SCAN+rVV10": {"on_each_member's_sign": {"agree": 2, "disagree": 0}, "on_each_pair's_order": {"agree": 1, "disagree": 0}, "mean_difference": -0.17, "mean_absolute_difference_as_percent_of_the_mean_size": 7.6, "mean_absolute_difference_in_changes_between_members_as_percent_of_their_mean_size": 117.6}, "RPBE against r²SCAN+rVV10": {"on_each_member's_sign": {"agree": 2, "disagree": 0}, "on_each_pair's_order": {"agree": 1, "disagree": 0}, "mean_difference": -0.315, "mean_absolute_difference_as_percent_of_the_mean_size": 14.1, "mean_absolute_difference_in_changes_between_members_as_percent_of_their_mean_size": 111.8}}}]}